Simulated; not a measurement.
{"material": "amorphous SiO₂/largely crystalline HfO₂ with an oxide layer of 75% Ho and 25% U", "family": "dipole layers between amorphous silica and largely crystalline hafnia", "design": {"dopant": "U", "codopant": "Ho", "share": 75}, "added_cations_1e14_per_cm2": {"Ho": 5.44, "U": 1.81}, "method": "Learned potentials made this structure. NEP89 quenched the two films, and PET-MAD relaxed them, and then, with every mass set to 25 u, melted the middle of the stack at 5000 K, held it at 3200 K for 4.5 ps, cooled it to 1400 K in 9 ps and then to 100 K, and relaxed it. r²SCAN in our DFT code at 500 eV (PAW, Γ point, dipole correction) then relaxed it for up to 12 steps, towards 0.12 eV/Å. Atoms tagged 0 stayed where the potentials put them, and those tagged 2 moved as one body. The undoped stacks' and crystalline oxides' values were calculated beforehand in our DFT code, with the same PAW files. A threshold shift is the vacuum step of a blank, which is the same stack with a layer of HfO₂, less this stack's. The learned potential is poor for open 4f shells, so it melted Y in place of Ho, and only the DFT relaxation tells the two apart. There Ho is trivalent, with its 4f electrons held in the core, so their levels are left out of the gap.", "check_against_measurements": "This method missed its check: for six elements, differences between mean shifts were 0.32 V off, where 0.25 was allowed and predicting no change gives 0.44. That supports a large change's direction, and not its size. The other quantities are unchecked. No measured shift was compared for Ho. No measured shift was compared for U.", "limits": "There is no silicon channel, gate metal or fixed charge, and the layer was put at the interface by hand. The potentials have no explicit long-range electrostatics. PET-MAD's energies favour large dipoles more than r²SCAN's do, so it probably exaggerates differences between layers. The slab's free faces can set its gap. The melt's height is fixed by an assumed volume for each oxide, which the added thickness mostly repeats.", "note": "This is one small glass. Its step scatters from glass to glass by 0.6 to 1.2 V, depending on the layer, so only the mean of many is a prediction. A state's shares are as our DFT code divides it among the atoms, and another division would give other shares.", "caution": "Some of these results are doubtful; see the notes after them.", "zero_of_the_shifts": "The blank only adds HfO₂ to HfO₂, which should shift nothing, yet its vacuum step lies 0.26 ± 0.05 V from that of the stack with no layer, for an unknown cause. So the zero of these shifts is unsure by about that much, and those from the blank were mostly more negative than the measured ones. This layer's mean shift is negative from the blank and positive from the stack with no layer, so the calculation doesn't show which way it moves a threshold.", "threshold_shift_of_all_cells_V": {"mean": -0.225, "standard_error": 0.073, "cells": 126, "mean_from_the_stack_with_no_layer": 0.042}, "r2SCAN": {"vacuum_step_hafnia_less_silica_eV": -0.785, "slab_gap_eV": 1.728, "highest_filled_state_shares": {"O": 0.95, "Si": 0.0, "Hf": 0.05, "Ho": 0.0, "U": 0.0}, "lowest_empty_state_shares": {"O": 0.12, "Si": 0.0, "Hf": 0.0, "Ho": 0.0, "U": 0.88}, "threshold_shift_V": -0.911, "largest_force_left_eV_per_angstrom": 0.06, "dopants": {"Ho": {"effective_coordination_number": 5.73, "oxygen_bond_angstrom": 2.27, "share_of_its_oxygens_on_Si": 0.14, "share_of_its_oxygens_on_Hf": 0.86}, "U": {"effective_coordination_number": 3.8, "oxygen_bond_angstrom": 1.988, "share_of_its_oxygens_on_Si": 0.22, "share_of_its_oxygens_on_Hf": 0.44}}, "Si_O_Si_bridges": 44, "oxygens_on_one_Si": 8, "O_O_bonds": 0}, "structure_from_the_learned_potentials": {"cell_angstrom": [10.5, 10.5, 30.0], "elements": "O O O O O Si Si O O O O O O O Si O O Si O O O Si Si Si Si O O Si O O O Si O Si O O O O O O O Si O O O Si O Si O O Si Si O O Si O Si O O Si Si O O O Si O Si O O Si O Si O O O O Hf Hf O Hf Hf O O O O O O O O Hf O O Hf Hf O Hf O Hf Hf O O O Hf O Hf Hf O Hf O Hf O O O O Hf O Hf Hf O Hf O Hf O Hf O O O O O O O O O O O O O O O Hf Hf Hf O O Ho O O O O O U Ho O O O O O Ho Ho O Ho O Ho U O O O", "tags": "00010000110000011110000101110100111110010010011010111110110100111001111021121221221111122221212221111121122211212212122211121112221211222121211211111111111111111111111", "positions_angstrom": [[8.595, 2.858, 5.436], [7.49, 2.323, 7.746], [4.572, 2.184, 8.03], [2.902, 7.21, 12.784], [8.938, 7.068, 8.687], [7.246, 3.088, 6.337], [4.482, 1.883, 6.441], [7.182, 4.684, 6.62], [0.04, 4.477, 18.94], [3.516, 0.56, 9.85], [0.291, 10.341, 8.1], [3.583, 8.041, 5.984], [9.866, 8.601, 6.394], [5.073, 6.066, 6.548], [10.054, 2.414, 6.038], [9.935, 4.31, 11.779], [1.986, 4.494, 12.044], [4.491, 1.808, 9.636], [3.807, 2.815, 10.695], [5.875, 2.416, 5.757], [7.478, 7.368, 6.586], [3.532, 6.531, 6.588], [8.811, 2.454, 8.668], [2.976, 8.545, 11.886], [6.568, 6.095, 7.123], [8.755, 3.812, 9.49], [1.959, 8.868, 10.59], [0.525, 1.355, 15.913], [2.935, 6.519, 8.109], [3.53, 5.174, 10.15], [10.207, 0.818, 5.7], [3.209, 9.513, 6.572], [4.382, 4.245, 12.856], [10.05, 7.619, 13.406], [0.588, 8.719, 14.004], [2.778, 9.527, 15.429], [9.038, 1.171, 9.592], [2.65, 5.409, 5.774], [6.499, 6.269, 8.744], [6.004, 1.545, 10.178], [4.184, 0.282, 6.196], [2.167, 3.931, 6.315], [0.983, 5.588, 9.911], [8.343, 9.506, 8.213], [10.048, 2.59, 7.648], [7.683, 6.758, 9.748], [1.191, 0.858, 14.492], [9.527, 10.202, 9.11], [7.868, 5.65, 10.947], [0.786, 3.398, 5.612], [3.504, 4.189, 11.475], [1.771, 9.855, 14.203], [9.654, 9.412, 10.501], [4.278, 8.772, 10.866], [0.691, 5.308, 11.503], [2.064, 4.099, 7.95], [3.245, 9.49, 9.756], [2.754, 9.817, 12.901], [1.741, 9.798, 5.976], [8.515, 4.144, 11.04], [8.673, 8.107, 7.418], [3.147, 9.31, 8.174], [0.309, 6.674, 12.312], [5.429, 6.656, 13.129], [8.298, 9.182, 11.376], [3.262, 2.797, 5.911], [2.335, 5.307, 9.02], [7.351, 8.124, 10.574], [7.58, 0.087, 11.705], [6.792, 1.516, 11.603], [8.779, 8.418, 12.719], [0.245, 10.005, 6.51], [3.966, 2.71, 24.497], [9.894, 1.392, 18.577], [4.584, 7.002, 15.57], [1.524, 2.71, 24.558], [9.181, 1.023, 20.402], [2.673, 4.459, 24.132], [9.173, 7.959, 22.543], [9.251, 4.519, 20.48], [0.085, 6.208, 23.033], [9.214, 9.714, 24.494], [5.116, 6.11, 20.919], [10.352, 6.271, 20.946], [2.171, 4.181, 17.681], [2.502, 6.618, 20.64], [10.436, 9.786, 20.863], [9.213, 2.714, 24.496], [6.772, 2.711, 24.551], [2.672, 0.959, 24.131], [6.453, 0.962, 22.733], [0.762, 7.586, 18.475], [7.919, 4.461, 24.125], [5.103, 5.94, 17.329], [1.524, 9.708, 24.556], [0.087, 2.711, 23.028], [9.176, 0.967, 22.54], [0.922, 2.718, 18.679], [6.347, 9.644, 18.571], [7.47, 0.812, 19.21], [4.632, 1.729, 15.36], [10.164, 2.76, 16.101], [2.672, 7.958, 24.134], [5.044, 4.235, 18.502], [0.97, 5.825, 17.518], [5.335, 6.212, 23.023], [6.449, 4.462, 22.734], [7.92, 7.96, 24.126], [5.288, 9.536, 20.497], [8.318, 1.295, 16.969], [3.925, 0.962, 22.546], [2.631, 9.177, 19.782], [6.773, 6.212, 24.549], [3.966, 9.714, 24.503], [0.971, 7.951, 20.415], [3.924, 7.965, 22.546], [4.222, 7.695, 20.176], [7.922, 0.962, 24.123], [1.201, 0.96, 22.742], [0.088, 9.709, 23.027], [9.559, 5.93, 17.039], [6.429, 2.754, 19.294], [2.582, 2.502, 19.706], [5.335, 2.711, 23.024], [7.708, 3.159, 17.715], [4.659, 4.427, 15.767], [7.996, 2.841, 20.592], [1.199, 4.462, 22.746], [1.526, 6.209, 24.564], [3.968, 6.212, 24.5], [9.873, 0.256, 16.212], [6.774, 9.712, 24.551], [8.178, 8.758, 18.634], [5.025, 1.421, 18.543], [9.17, 4.467, 22.541], [3.922, 4.465, 22.544], [9.214, 6.21, 24.505], [5.1, 2.735, 20.892], [1.201, 7.955, 22.745], [5.76, 3.019, 14.312], [5.334, 9.712, 23.028], [8.05, 6.878, 18.171], [4.575, 9.423, 17.492], [6.451, 7.962, 22.734], [8.526, 4.288, 15.885], [7.022, 6.115, 16.535], [7.416, 2.383, 15.291], [9.176, 6.706, 14.436], [5.997, 7.427, 18.569], [7.866, 5.54, 19.569], [3.295, 5.853, 14.453], [3.601, 4.546, 20.362], [3.559, 6.786, 18.33], [7.099, 4.795, 14.147], [6.641, 8.686, 14.573], [5.838, 1.628, 12.886], [6.87, 10.456, 16.746], [3.778, 0.784, 20.288], [5.067, 10.075, 15.465], [0.006, 2.618, 20.812], [3.774, 2.722, 17.104], [2.063, 4.545, 14.672], [2.564, 8.607, 17.396], [6.948, 6.845, 14.184], [7.705, 2.905, 11.697], [1.741, 1.515, 17.049], [1.962, 6.773, 16.059]]}, "structure_after_r2SCAN": {"cell_angstrom": [10.5, 10.5, 30.0], "elements": "O O O O O Si Si O O O O O O O Si O O Si O O O Si Si Si Si O O Si O O O Si O Si O O O O O O O Si O O O Si O Si O O Si Si O O Si O Si O O Si Si O O O Si O Si O O Si O Si O O O O Hf Hf O Hf Hf O O O O O O O O Hf O O Hf Hf O Hf O Hf Hf O O O Hf O Hf Hf O Hf O Hf O O O O Hf O Hf Hf O Hf O Hf O Hf O O O O O O O O O O O O O O O Hf Hf Hf O O Ho O O O O O U Ho O O O O O Ho Ho O Ho O Ho U O O O", "tags": "00010000110000011110000101110100111110010010011010111110110100111001111021121221221111122221212221111121122211212212122211121112221211222121211211111111111111111111111", "positions_angstrom": [[8.595, 2.858, 5.436], [7.49, 2.323, 7.746], [4.572, 2.184, 8.03], [2.944, 7.139, 12.666], [8.938, 7.068, 8.687], [7.246, 3.088, 6.337], [4.482, 1.883, 6.441], [7.182, 4.684, 6.62], [0.127, 4.478, 18.632], [3.485, 0.57, 9.852], [0.291, 10.341, 8.1], [3.583, 8.041, 5.984], [9.866, 8.601, 6.394], [5.073, 6.066, 6.548], [10.054, 2.414, 6.038], [9.92, 4.281, 11.772], [1.983, 4.39, 11.985], [4.509, 1.776, 9.62], [3.885, 2.82, 10.664], [5.875, 2.416, 5.757], [7.478, 7.368, 6.586], [3.532, 6.531, 6.588], [8.811, 2.454, 8.668], [3.04, 8.492, 11.816], [6.568, 6.095, 7.123], [8.739, 3.811, 9.49], [1.977, 8.849, 10.574], [0.657, 1.491, 15.634], [2.935, 6.519, 8.109], [3.528, 5.18, 10.137], [10.207, 0.818, 5.7], [3.209, 9.513, 6.572], [4.428, 4.258, 12.783], [10.136, 7.618, 13.347], [0.672, 8.753, 13.881], [2.847, 9.626, 15.326], [9.036, 1.17, 9.59], [2.65, 5.409, 5.774], [6.499, 6.269, 8.744], [6.017, 1.45, 10.143], [4.184, 0.282, 6.196], [2.167, 3.931, 6.315], [0.973, 5.558, 9.895], [8.343, 9.506, 8.213], [10.048, 2.59, 7.648], [7.685, 6.76, 9.744], [1.315, 0.929, 14.228], [9.527, 10.202, 9.11], [7.869, 5.653, 10.946], [0.786, 3.398, 5.612], [3.517, 4.172, 11.432], [1.862, 9.895, 14.076], [9.688, 9.398, 10.482], [4.315, 8.746, 10.774], [0.7, 5.252, 11.484], [2.064, 4.099, 7.95], [3.245, 9.496, 9.741], [2.898, 9.77, 12.825], [1.741, 9.798, 5.976], [8.494, 4.136, 11.039], [8.673, 8.107, 7.418], [3.147, 9.31, 8.174], [0.369, 6.634, 12.276], [5.471, 6.653, 12.987], [8.334, 9.174, 11.354], [3.262, 2.797, 5.911], [2.335, 5.307, 9.02], [7.363, 8.129, 10.568], [7.636, 0.079, 11.7], [6.791, 1.468, 11.572], [8.839, 8.386, 12.669], [0.245, 10.005, 6.51], [4.199, 2.744, 24.232], [10.063, 1.452, 18.306], [4.719, 7.032, 15.418], [1.758, 2.744, 24.293], [9.392, 1.053, 20.138], [2.907, 4.493, 23.867], [9.407, 7.993, 22.278], [9.421, 4.584, 20.22], [0.318, 6.242, 22.768], [9.448, 9.748, 24.229], [5.332, 6.136, 20.647], [10.587, 6.29, 20.672], [2.363, 4.285, 17.55], [2.722, 6.649, 20.406], [10.655, 9.828, 20.595], [9.447, 2.747, 24.231], [7.006, 2.745, 24.286], [2.906, 0.993, 23.866], [6.687, 0.996, 22.468], [0.966, 7.616, 18.252], [8.153, 4.495, 23.86], [5.305, 5.979, 17.175], [1.757, 9.741, 24.291], [0.32, 2.745, 22.762], [9.41, 1.001, 22.275], [1.098, 2.763, 18.472], [6.507, 9.731, 18.316], [7.657, 0.876, 18.968], [4.752, 1.804, 15.273], [10.302, 2.896, 15.778], [2.906, 7.992, 23.868], [5.229, 4.269, 18.321], [1.103, 5.86, 17.313], [5.568, 6.245, 22.758], [6.683, 4.496, 22.469], [8.154, 7.994, 23.86], [5.492, 9.602, 20.269], [8.455, 1.37, 16.725], [4.159, 0.996, 22.281], [2.843, 9.214, 19.535], [7.007, 6.246, 24.284], [4.2, 9.748, 24.238], [1.188, 7.984, 20.19], [4.158, 7.999, 22.282], [4.442, 7.745, 19.971], [8.156, 0.996, 23.858], [1.435, 0.994, 22.477], [0.322, 9.743, 22.762], [9.703, 6.002, 16.84], [6.626, 2.785, 19.078], [2.83, 2.516, 19.387], [5.569, 2.745, 22.76], [7.868, 3.245, 17.473], [4.791, 4.467, 15.636], [8.212, 2.891, 20.336], [1.433, 4.496, 22.481], [1.759, 6.242, 24.299], [4.202, 6.245, 24.235], [10.0, 0.388, 15.923], [7.007, 9.746, 24.286], [8.374, 8.888, 18.321], [5.227, 1.426, 18.337], [9.404, 4.501, 22.276], [4.155, 4.499, 22.278], [9.448, 6.244, 24.24], [5.292, 2.77, 20.646], [1.435, 7.989, 22.48], [5.851, 3.049, 14.183], [5.568, 9.746, 22.763], [8.235, 6.993, 17.947], [4.744, 9.463, 17.254], [6.684, 7.996, 22.47], [8.658, 4.382, 15.682], [7.185, 6.212, 16.317], [7.542, 2.476, 15.075], [9.252, 6.697, 14.359], [6.19, 7.519, 18.355], [8.062, 5.658, 19.351], [3.44, 5.848, 14.361], [3.811, 4.594, 20.13], [3.772, 6.832, 18.12], [7.174, 4.871, 13.969], [6.647, 8.729, 14.341], [5.826, 1.548, 12.847], [6.991, 10.554, 16.484], [3.984, 0.82, 20.065], [5.166, 10.176, 15.267], [0.238, 2.644, 20.538], [3.915, 2.772, 17.015], [2.2, 4.548, 14.577], [2.767, 8.612, 17.221], [7.016, 6.894, 14.003], [7.641, 2.906, 11.673], [1.863, 1.667, 16.77], [2.12, 6.804, 15.844]]}, "notes_on_the_results": {"known_limit": "Where our DFT code holds a lanthanide's 4f shell in the core, it uses pslibrary's PAW files with an added f projector. That projector was set by agreement with VASP, so a repeat in VASP isn't wholly independent. "}, "run_times": ["melt and quench of 2 cells with the learned potential PET-MAD, 64 runs (167 atoms): 2,405 to 5,706 s each on 4 vCPUs (AMD EPYC, Intel Xeon).", "r²SCAN relaxation in our DFT code, 128 runs (167 atoms): 357 to 2,439 s each on 16 vCPUs (AMD EPYC, Intel Xeon).", "HSE06 single point in our DFT code, 4 runs (167 atoms): 671 to 1,507 s each on 16 vCPUs (AMD EPYC, Intel Xeon)."]}